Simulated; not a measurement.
{"formula": "Gd4Cu2O", "space_group": "I4/mmm", "property": "electric field gradients and quadrupole couplings", "method": {"name": "r²SCAN", "program": "our DFT code", "known_error": "In our tests on 74 crystals, none a known magnet or with a U, 83 quadrupole couplings lay typically 10% from the measured ones, but small ones can be far off, and in four salts with nearly degenerate d orbitals Fe's Mössbauer splittings were mostly 1.6 to 3 times too large."}, "notes": ["The gradients are for atoms at rest. Vzz is the tensor's principal value of largest size. A coupling is the size of eQVzz/h, for the isotope's tabulated quadrupole moment Q (Stone, IAEA, INDC(NDS)-0833, 2021). A site's number counts its element's sites in the structure's order.", "Spin–orbit coupling is left out, which can move the gradients at and beside Gd. In our tests it moved some heavy elements' by next to nothing, and Bi's in Bi₂Se₃ by over half.", "The gradient at Gd1 and Gd2 is less sure than the known error says: in our tests on three metals, Gd's was 0.4 to 1.6 times the measured one.", "The gradients are those of the magnetic state, whose order, uneven filling of the orbitals or slight distortion can give a site a gradient or an asymmetry that the structure's symmetry forbids. Where it makes a site's atoms differ, the largest is given. An NQR line leaves out the hyperfine field of that order, which would split it.", "The remaining notes are on the crystal's structure and ground state.", "r²SCAN can choose the wrong magnetic order in a metal."], "caution": "Some of these results are doubtful; see the notes after them.", "structure": {"cell": {"a": 4.727, "c": 13.9}, "sites": [["Gd", "4c", 0, 0.5, 0], ["Gd", "4e", 0, 0, 0.1871], ["Cu", "4e", 0, 0, 0.3803], ["O", "2a", 0, 0, 0]], "relaxed_in": "r²SCAN", "starting_structure": "a calculated one from the Alexandria database"}, "values": {"sites": {"Gd1": {"Vzz_1e21_V_per_m2": -13.4, "asymmetry": 0.33, "isotope": "155Gd", "quadrupole_coupling_size_MHz": 410, "highest_NQR_line_MHz": 209}, "Gd2": {"Vzz_1e21_V_per_m2": -1.9, "asymmetry": 0.0, "isotope": "155Gd", "quadrupole_coupling_size_MHz": 58.2, "highest_NQR_line_MHz": 29.1}, "Cu": {"Vzz_1e21_V_per_m2": 5.74, "asymmetry": 0.0, "Vzz_axis": "along c (towards a neighbouring Gd)", "isotope": "63Cu", "quadrupole_coupling_size_MHz": 30.5, "highest_NQR_line_MHz": 15.3}, "O": {"Vzz_1e21_V_per_m2": 3.04, "asymmetry": 0.0, "isotope": "17O", "quadrupole_coupling_size_MHz": 1.88, "highest_NQR_line_MHz": 0.565}}}, "ground_state": {"method": "r²SCAN", "program": "our DFT code", "energy_above_hull_meV_per_atom": 87, "magnetic_order": "antiferromagnetic", "kind_of_order_is_decided_in_this_method": false}, "repeats": [{"of": "a calculation of field gradients", "report": ["Electric field gradients at Cu, by VASP in r²SCAN, for the crystal at rest. Vzz is the tensor's principal value of largest size, in 10²¹ V/m², and η its asymmetry. C_Q is the size of eQVzz/h, for ⁶³Cu, which has spin 3/2 and Q = −220 mb. Every atom is held where it was in our DFT code's calculation of the field gradients.", "Cu: Vzz = +5.50 along c (towards a neighbouring Gd) and η = 0, so ⁶³Cu has C_Q = 29.3 MHz and its NQR line at 14.6 MHz.", "Vzz at other sites: Gd1 −13.7, Gd2 −2.00, O +3.10.", "Spin–orbit coupling is left out, which can move the gradients at and beside Gd.", "In our tests in r²SCAN, gradients of over 10²¹ V/m² differed between the two codes by 2.5% in the median, and by 14% or more at one site in ten.", "The number of sites follows from the structure, which the repeat holds, so it isn't checked."]}], "notes_on_the_results": {"notes": ["By Löwdin's projections, Cu's d orbitals hold 9.67 electrons, and dxy + dx²−y² − (dxz + dyz)/2 − dz² is +0.03, with z along the axis of Vzz. These counts move charge from anions to cations, so they compare only between sites with like neighbours, and to about 0.03 electron. A positive imbalance makes Vzz more positive, but uneven p orbitals, which aren't counted, often outweigh it.", "At Gd1, Gd2 and O, a coarser mesh of k-points may change the gradient by up to a quarter, or by 0.04 × 10²¹ V/m² where it is small.", "The remaining notes are on the crystal's structure and ground state.", "The magnetic order is undecided, since the lowest states are too close to rank with confidence."]}, "run_times": {"this_property": ["Our DFT code, r²SCAN single point with electric field gradients, 2 runs (14 atoms, spin-polarised): 50 s (288 k-points) and 57 s (588 k-points) on 16 vCPUs (AMD EPYC).", "Our DFT code, r²SCAN single point (14 atoms, 288 k-points, spin-polarised): 57 s on 16 vCPUs (AMD EPYC).", "Together these used 44 vCPU-minutes."]}}